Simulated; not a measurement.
{"formula": "K3AlAs2", "space_group": "P-1", "property": "point defect", "of": {"defect": "O on As's site", "site": ["As", "2i", 0.3661, 0.2797, 0.646]}, "method": {"name": "HSE06 supercell at one k-point, with the atoms held where r²SCAN+rVV10 left them after a search in PBEsol, and corrected for its size", "program": "VASP 6.6.1, with our DFT code for the band gap and the permittivities, and pydefect 0.10.1 for the correction"}, "notes": ["Only the nearest neighbours are listed, so longer bonds may be left out."], "caution": "Some of these results are doubtful; see the notes after them.", "structure": {"cell": {"a": 8.983, "b": 12.05, "c": 15.443, "alpha": 96.96, "beta": 106.77, "gamma": 108}, "sites": [["K", "2i", 0.0122, 0.2611, 0.317], ["K", "2i", 0.0182, 0.101, 0.6941], ["K", "2i", 0.0698, 0.3923, 0.5897], ["K", "2i", 0.1531, 0.5812, 0.9757], ["K", "2i", 0.1701, 0.0747, 0.1562], ["K", "2i", 0.2157, 0.5809, 0.257], ["K", "2i", 0.3061, 0.8743, 0.9796], ["K", "2i", 0.3323, 0.7443, 0.6179], ["K", "2i", 0.3847, 0.3994, 0.8519], ["K", "2i", 0.3994, 0.8793, 0.4155], ["K", "2i", 0.4198, 0.0698, 0.7543], ["K", "2i", 0.4643, 0.4178, 0.3086], ["Al", "2i", 0.0867, 0.2318, 0.9468], ["Al", "2i", 0.1683, 0.1109, 0.5098], ["Al", "2i", 0.4173, 0.3559, 0.5088], ["Al", "2i", 0.4287, 0.2815, 0.0771], ["As", "2i", 0.1337, 0.9061, 0.54], ["As", "2i", 0.172, 0.7942, 0.1586], ["As", "2i", 0.2269, 0.373, 0.0948], ["As", "2i", 0.2775, 0.1284, 0.9315], ["As", "2i", 0.2852, 0.5112, 0.4614], ["As", "2i", 0.3023, 0.6635, 0.8147], ["As", "2i", 0.3071, 0.1582, 0.3916], ["As", "2i", 0.3661, 0.2797, 0.646]], "relaxed_in": "r²SCAN+rVV10", "starting_structure": "a measured one from the Crystallography Open Database"}, "values": {"host_band_gap_eV": 1.16, "stable_charges": [1, 0], "further_charges_may_be_stable": true, "transition_levels": [{"charges": "+1/0", "above_valence_band_eV": null, "below_conduction_band_eV": null}]}, "ground_state": {"method": "r²SCAN+rVV10", "program": "our DFT code", "energy_above_hull_meV_per_atom": 0, "magnetic_order": "none"}, "notes_on_the_results": {"notes": ["Charges from +1 to −1 were calculated, in a supercell of 96 atoms whose images lie 12.6 Å apart. There, at one mean-value k-point, away from Γ, VASP relaxed 13 defect structures with PBEsol, and then, with r²SCAN+rVV10, the best at each charge that the defect held. A relaxation stops, often at its first step in the second functional, once it is predicted to gain under 4 meV more in the first or 8 meV in the second, and that gain is counted. One that runs out of steps may have up to 50 meV left. The size correction (after Kumagai and Oba) uses a static permittivity of 9.0 to 13.5 by axis. Of three sites it is on the one that is lowest at a charge of +1, by 0.14 and 0.83 eV in PBEsol. Its other charges were started only there, and on another site its levels may differ. Of the eight sites that As has, only three were calculated.", "VASP then ran HSE06 on three of the defect's structures and on the perfect cell, with the atoms held. Those are the states that were stable in r²SCAN or might become so, and the hybrid hasn't tested any other charge. The valence-band top is the perfect cell's highest level, moved by r²SCAN's step from its k-point to the true top, and the gap of 1.2 eV is HSE06's by our DFT code.", "As the Fermi level rises through the gap, the defect's charge goes from +1 to 0. (+1/0) isn't settled: at a charge of 0, the search for a trapped electron found only one that has at most a quarter of its orbital on any one atom, and whose depth this method can't give. Such a carrier can still be a small polaron that one atom shares with its neighbours. By r²SCAN or r²SCAN+rVV10, with the self-interaction taken out, most that we examined had over two thirds of their orbital on seven atoms. It isn't known whether the defect can turn negative.", "Counting from the valence-band top, the study from r²SCAN+rVV10's energies, in the same gap, has (+1/0) not settled.", "At a charge of +1, it has 2 Al at 1.83 Å and 3 K at 2.84 to 3.43 Å, where As had 2 Al at 2.51 Å and 7 K at 3.26 to 3.54 Å (of which 4 K are now 3.59 to 5.01 Å away), and lies 1.0 Å off the site, and 3 K atoms have moved 0.9 to 1.1 Å off their sites.", "In HSE06 some of the charge is in a band at a charge of 0, so that state is left out.", "At a charge of −1 the extra electrons spread widely from each of the search's usual starting structures that settled in PBEsol, whose conduction band lies too low. So three distorted starting structures were relaxed again at a k-point where that band lies 0.38 eV higher. None gave a settled structure with those electrons localised in the gap. A DX centre isn't ruled out.", "These further numbers aren't settled. A state at a charge of 0 isn't counted, since some of the charge is in a band. If it is counted, then by HSE06's own states, at +1, 0 and −1, (+1/0) lies 0.09 eV inside the conduction band. The energy of an electron in a wide orbital depends on the cell. At its one k-point, the perfect crystal's lowest empty level lies 0.36 eV above the conduction-band bottom, and the electron gains up to 0.04 eV by exchange with itself.", "Another form of this crystal is 3 meV per atom lower, so this one may be unstable to a distortion that this supercell can't hold.", "The remaining notes are on the crystal's structure and ground state.", "At its size, the gap in r²SCAN+rVV10 is typically 20 to 40% too narrow, by our tests, and can be under half the real one."], "on_the_method": {"known_error": "Twenty donors' levels were 0.13 eV from measured ones on average, but the eight deeper than 0.1 eV were 0.3 off and the worst 1.2."}}, "run_times": {"this_property": ["Our DFT code, r²SCAN single point, 2 runs (48 atoms): 19 s (8 k-points) and 29 s (30 k-points) on 16 vCPUs.", "Our DFT code, r²SCAN single point with band energies, 3 runs (48 atoms, 18 k-points): from 20 s (bands at 7 k-points) to 2.4 min (bands at 94 k-points) on 16 vCPUs, summing to 3.6 min.", "Our DFT code, HSE06 single point (48 atoms, 4 k-points): 14 min on 32 vCPUs (Intel Xeon).", "Our DFT code, r²SCAN DFPT Γ-point phonons, permittivity and Born charges with their ground state (48 atoms, 18 k-points, further k-points of its own for the field's response): 93 min on 16 vCPUs (Intel Xeon).", "pydefect, finite-size charge corrections, 17 runs: 2 to 7 s each on 4 vCPUs, summing to 50 s.", "Its runs, timed or not, include those on the perfect crystal, and the semilocal search for the defect's structures."]}}